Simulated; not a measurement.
{"formula": "ScSn3", "space_group": "Cmcm", "property": "electric field gradients and quadrupole couplings", "method": {"name": "r²SCAN", "program": "dft", "known_error": "In our tests on 74 crystals, 83 quadrupole couplings of various elements lay typically 10% from the measured ones, and within 25% four times in five, though small ones can be far off."}, "notes": ["The gradients are for atoms at rest. Vzz is the tensor's principal value of largest size. A coupling is the size of eQVzz/h, for the isotope's tabulated quadrupole moment Q (Stone, IAEA, INDC(NDS)-0833, 2021). A site's number counts its element's sites in the structure's order.", "Spin–orbit coupling is left out, which can move the gradients at and beside Sn. In our tests it moved some heavy elements' by next to nothing, and Bi's in Bi₂Se₃ by over half.", "The remaining notes are on the crystal's structure and ground state.", "r²SCAN puts grey tin, the reference for Sn, about 0.1 eV per atom too far below white tin, the metal (against the real difference in Mehl et al., arXiv:2010.07168). So a metal's formation energy can be about 0.1 eV too high for each Sn atom, as our fit to measured intermetallics also finds, with a wide scatter. That changes its energy above the hull only where elemental Sn is a competing phase."], "caution": "Some of these results are doubtful; see the notes after them.", "structure": {"cell": {"a": 4.289, "b": 21.336, "c": 4.317}, "sites": [["Sc", "4c", 0, 0.0759, 0.25], ["Sn", "4c", 0, 0.4531, 0.25], ["Sn", "4c", 0, 0.6813, 0.25], ["Sn", "4c", 0, 0.8184, 0.25]], "relaxed_in": "r²SCAN", "starting_structure": "a calculated one from the Alexandria database"}, "values": {"sites": {"Sc": {"Vzz_1e21_V_per_m2": -0.14, "asymmetry": 0.59, "Vzz_axis": "along c", "isotope": "45Sc", "quadrupole_coupling_size_MHz": 0.726, "highest_NQR_line_MHz": 0.15}, "Sn1": {"Vzz_1e21_V_per_m2": 16.4, "asymmetry": 0.6}, "Sn2": {"Vzz_1e21_V_per_m2": 8.38, "asymmetry": 0.32}, "Sn3": {"Vzz_1e21_V_per_m2": 8.32, "asymmetry": 0.12}}}, "ground_state": {"method": "r²SCAN", "program": "dft", "energy_above_hull_meV_per_atom": 27, "magnetic_order": "none"}, "notes_on_the_results": {"notes": ["At Sc, a coarser mesh of k-points changes the gradient by 7%.", "At Sn1, Sn2 and Sn3, a coarser mesh of k-points may change the gradient by up to a quarter, or by 0.04 × 10²¹ V/m² where it is small."]}, "run_times": {"this_property": ["r²SCAN single point with electric field gradients, 2 runs (8 atoms): 10 s (900 k-points) and 15 s (2,160 k-points) on 16 vCPUs (AMD EPYC)."]}}